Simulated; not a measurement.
{"formula": "MoSeS", "space_group": "P-3m1", "property": "lattice thermal conductivity", "of": {"temperature_K": 300}, "method": {"name": "the phonons' Boltzmann equation with three-phonon, four-phonon and isotope scattering, and wave-like tunnelling between branches, on forces from r²SCAN+rVV10", "program": "The DFT code, phono3py 4.13 and FourPhonon 1.3, with our own scripts for the force constants", "known_error": "In our test of r²SCAN+rVV10 near 300 K on 14 crystals of layers or chains, and none of molecules, it was typically a factor of 1.4 from the measured value, and mostly too high."}, "notes": ["Se and S are ordered here on sites with like surroundings, over which a real sample may mix them at random. The conductivity is the ordered model's. Scattering by disorder is left out, so the disordered alloy's may be several times lower, above all where it mixes unlike masses.", "The conductivity is a mean over directions, for the perfect lattice as it is at 0 K, whether or not that survives to this temperature.", "The force constants were fitted to the forces in 124 randomly displaced supercells, with Born charges found by perturbation theory with r²SCAN.", "Across weak bonds the value is the least sure: in three layered crystals, other random supercells moved it by 11 to 24%, and the ratio of the best direction to the worst by up to 37%.", "The strongest bonds set the cubic forces' share, which says little of a loosely held atom.", "The carriers' medians are weighted by the heat that each mode carries, and that of the free path needn't be the product of the other two. These medians follow whichever modes still carry the heat, so more scattering can raise them.", "The carriers' speed along a direction is only its part that way, and the figures that name no direction are of the mean.", "Branches are counted from the lowest at each wavevector.", "The phonons' mesh has 2,205 wavevectors, and a listed mode's share of the heat is that of all its equivalent wavevectors together. The modes nearest Γ also stand for the longer waves that the mesh misses, so their shares, and those of the lowest frequencies, depend on the mesh.", "The grains' walls are taken to scatter every phonon. The values by axis within one grain have the bulk crystal's tunnelling.", "Wavevectors q are in the reciprocal axes of the conventional cell."], "caution": "Some of these results are doubtful; see the notes after them.", "values": {"conductivity_W_per_m_K": 45, "conductivity_by_axis_W_per_m_K": {"a": 66, "b": 66, "c": 2.5}, "isotopically_pure_conductivity_W_per_m_K": 51, "conductivity_in_100_nm_grains_W_per_m_K": 19, "conductivity_by_axis_within_one_100_nm_grain_W_per_m_K": {"a": 28, "b": 28, "c": 0.77}, "frequency_below_which_heat_is_carried_in_100_nm_grains_cm-1": {"50%": 100, "90%": 158}, "percent_of_heat_by_the_lowest_three_branches_in_100_nm_grains": 50, "lattice_thermal_diffusivity_mm2_per_s": 24, "isochoric_heat_capacity_MJ_per_m3_K": 1.88, "heat_carriers": {"median_free_path_nm": 130, "median_speed_km_per_s": 3.2, "median_lifetime_ps": 33, "percent_of_heat_capacity_that_carries_half_the_heat": 3.8}, "heat_carriers_along_the_best_direction": {"median_speed_km_per_s": 2.8, "median_lifetime_ps": 33, "percent_of_heat_capacity_that_carries_half_the_heat": 2.4}, "heat_carriers_along_the_worst_direction": {"median_speed_km_per_s": 1.6, "median_lifetime_ps": 110, "percent_of_heat_capacity_that_carries_half_the_heat": 0.07}, "frequency_below_which_heat_is_carried_cm-1": {"50%": 85, "90%": 143}, "percent_of_heat_by_frequency_cm-1": {"0 to 40": 18, "40 to 60": 14, "60 to 80": 14, "80 to 100": 19, "100 to 120": 13, "120 to 140": 9, "140 to 160": 6, "160 to 180": 2, "over 180": 3}, "percent_of_heat_by_branch": {"1": 16, "2": 16, "3": 17, "4": 16, "5": 19, "6": 14, "7 to 18": 3}, "modes_that_carry_the_most_heat": [{"branch": 3, "at": "q = (1/21, 0, 0)", "equivalent_wavevectors": 6, "frequency_cm-1": 34, "speed_km_per_s": 5.9, "lifetime_ps": 170, "percent_of_heat": 2.9}, {"branch": 4, "at": "q = (0, 1/21, 1/5)", "equivalent_wavevectors": 6, "frequency_cm-1": 35, "speed_km_per_s": 5.6, "lifetime_ps": 140, "percent_of_heat": 2.0}, {"branch": 4, "at": "q = (1/21, 0, 1/5)", "equivalent_wavevectors": 6, "frequency_cm-1": 35, "speed_km_per_s": 5.6, "lifetime_ps": 140, "percent_of_heat": 1.9}, {"branch": 5, "at": "q = (1/21, 1/21, 1/5)", "equivalent_wavevectors": 12, "frequency_cm-1": 58, "speed_km_per_s": 5.5, "lifetime_ps": 69, "percent_of_heat": 1.4}, {"branch": 2, "at": "q = (1/21, 0, 0)", "equivalent_wavevectors": 6, "frequency_cm-1": 21, "speed_km_per_s": 3.6, "lifetime_ps": 170, "percent_of_heat": 1.2}, {"branch": 5, "at": "q = (1/21, 1/21, 2/5)", "equivalent_wavevectors": 12, "frequency_cm-1": 60, "speed_km_per_s": 5.3, "lifetime_ps": 59, "percent_of_heat": 1.0}, {"branch": 5, "at": "q = (0, 1/21, 2/5)", "equivalent_wavevectors": 6, "frequency_cm-1": 38, "speed_km_per_s": 4.8, "lifetime_ps": 110, "percent_of_heat": 0.9}, {"branch": 5, "at": "q = (1/21, 1/21, 0)", "equivalent_wavevectors": 6, "frequency_cm-1": 58, "speed_km_per_s": 5.6, "lifetime_ps": 74, "percent_of_heat": 0.9}], "heat_capacity_weighted_anharmonic_linewidth_percent_of_frequency": 0.24, "cubic_forces_at_classical_thermal_displacements_percent_of_harmonic": 11, "four_phonon_percent_of_heat_carrying_phonons_scattering": 2, "tunnelling_percent_of_conductivity": 0}, "structure": {"cell": {"a": 3.238, "c": 12.775}, "sites": [["Mo", "2d", "1/3", "2/3", 0.2401], ["Se", "2d", "1/3", "2/3", 0.6276], ["S", "2d", "1/3", "2/3", 0.8791]], "relaxed_in": "r²SCAN+rVV10", "starting_structure": "a calculated one from the Open Quantum Materials Database"}, "ground_state": {"method": "r²SCAN+rVV10", "program": "dft", "energy_above_hull_meV_per_atom": 10, "magnetic_order": "none"}, "notes_on_the_results": {"notes": ["The conductivity would be 2% higher without four-phonon scattering, and 21% lower in the relaxation-time approximation.", "Our own correction for the longest sound waves, which phono3py's mesh samples poorly, gives 5% of the conductivity.", "By the fitted force constants, the lowest optical mode at Γ is 27 cm⁻¹, moving the atoms mostly perpendicular to c, with 46% of its kinetic energy on Mo, 38% on Se and 15% on S; and the lowest mode of the waves that double the cell, at A, is 18 cm⁻¹, moving the atoms mostly perpendicular to c, with 46% of its kinetic energy on Mo, 39% on Se and 15% on S. Under 40 cm⁻¹ the fit can be off by tens of cm⁻¹, and can hide a weak instability.", "A separate calculation of its harmonic spectrum, by frozen waves, found no imaginary mode at its own wavevectors.", "The remaining notes are on the crystal's structure and ground state.", "At its size, the gap in r²SCAN+rVV10 is typically 20 to 40% too narrow, by our tests, and can be under half the real one."]}, "run_times": {"this_property": ["Drawing of randomly displaced supercells: 1 s on 4 vCPUs (AMD EPYC).", "r²SCAN+rVV10 single point, 94 runs: from 8 s (30 atoms, 12 k-points) to 22 s (30 atoms, 20 k-points) on 16 vCPUs, summing to 19 min.", "r²SCAN+rVV10 single point, 34 runs: from 13 s (18 atoms, 18 k-points) to 23 s (24 atoms, 15 k-points) on 4 vCPUs (AMD EPYC), summing to 9.7 min.", "r²SCAN DFPT permittivity and Born charges with their ground state (6 atoms, 225 k-points, further k-points of its own for the field's response): 11 s on 16 vCPUs (AMD EPYC).", "phono3py and FourPhonon, phonon Boltzmann transport with three-phonon scattering and randomly sampled four-phonon processes, after a fit of force constants to given forces (6 atoms, 2,205 three-phonon q-points): 3.8 min on 16 vCPUs (Intel Xeon).", "Together these used 6.8 vCPU-hours."]}}